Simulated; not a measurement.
{"formula": "ZnCN2", "space_group": "I-42d", "property": "Seebeck coefficient against doping and temperature", "of": {"carriers": "holes"}, "method": {"name": "Boltzmann equation at a constant relaxation time, on HSE06's bands with spin–orbit coupling, as our own script fitted them to its levels and r²SCAN's", "program": "The DFT code and BoltzTraP2 26.3.1", "known_error": "In our only tests with gaps over 1 eV in r²SCAN, on three oxides and TiCoSb, whose gaps reach 2.2 eV, it fell short of all 14 measured coefficients, typically by a third."}, "notes": ["BoltzTraP2 interpolated the bands from 120 k-points that symmetry leaves distinct, and misses further points near the edges by about 1 meV.", "Each mass is that of one parabolic band with as many holes and the same conductivity or Seebeck coefficient.", "The values without an axis are for grains of all orientations side by side.", "While one sign of carrier conducts, the coefficient depends on how the relaxation time changes with energy, and not on its length. The second set of values has scattering in proportion to the density of states, which in doped crystals missed measurements by more, nearly always falling short, and sometimes had the wrong sign.", "Doping only moves the Fermi level in the static crystal's bands, which is crude at 10²¹ per cm³. Phonon drag and polarons are left out, and whether the crystal can be so doped or so heated isn't calculated.", "The remaining notes are on the crystal's structure and ground state.", "The gap in r²SCAN is typically 20 to 30% too narrow, by our tests."], "caution": "Some of these results are doubtful; see the notes after them.", "structure": {"cell": {"a": 8.785, "c": 5.412}, "sites": [["Zn", "8d", 0.0464, 0.25, 0.125], ["C", "8d", 0.5686, 0.25, 0.125], ["N", "16e", 0.0724, 0.6913, 0.4201]], "relaxed_in": "r²SCAN", "starting_structure": "a measured one from the Crystallography Open Database"}, "values": {"net_doping_per_cm3": [1e+18, 1e+19, 1e+20, 1e+21], "seebeck_coefficient_microvolt_per_K": {"300 K": [718, 519, 321, 127], "600 K": [783, 584, 386, 191], "900 K": [820, 621, 423, 226]}, "seebeck_coefficient_with_scattering_by_density_of_states_microvolt_per_K": {"300 K": [711, 512, 314, 113], "600 K": [763, 565, 366, 168], "900 K": [797, 599, 400, 203]}, "seebeck_coefficient_by_axis_microvolt_per_K": {"a": {"300 K": [723, 524, 326, 131], "600 K": [784, 586, 388, 191], "900 K": [819, 621, 422, 225]}, "c": {"300 K": [715, 517, 318, 124], "600 K": [782, 584, 385, 191], "900 K": [820, 621, 423, 226]}}, "conductivity_over_relaxation_time_1e18_per_ohm_m_s": {"300 K": [0.013, 0.13, 1.3, 13], "600 K": [0.012, 0.12, 1.2, 12], "900 K": [0.011, 0.11, 1.1, 11]}, "conductivity_over_relaxation_time_by_axis_1e18_per_ohm_m_s": {"a": {"300 K": [0.0063, 0.063, 0.63, 6.2], "600 K": [0.0061, 0.061, 0.61, 6.0], "900 K": [0.0056, 0.056, 0.56, 5.5]}, "c": {"300 K": [0.027, 0.27, 2.7, 26], "600 K": [0.025, 0.25, 2.5, 24], "900 K": [0.023, 0.23, 2.3, 22]}}, "fermi_level_below_the_valence_band_top_eV": {"300 K": [-0.16, -0.1, -0.04, 0.04], "600 K": [-0.37, -0.25, -0.13, 0.01], "900 K": [-0.59, -0.41, -0.23, -0.03]}, "conductivity_mass_in_electron_masses": {"300 K": [2.1, 2.1, 2.1, 2.2], "600 K": [2.3, 2.3, 2.3, 2.3], "900 K": [2.5, 2.5, 2.5, 2.5]}, "seebeck_mass_in_electron_masses": {"300 K": [5.7, 5.7, 5.6, 4.8], "600 K": [4.7, 4.7, 4.7, 4.4], "900 K": [4.2, 4.2, 4.1, 4.0]}, "highest_power_factor_over_relaxation_time_1e10_W_per_m_K2_s": {"300 K": 22, "600 K": 44, "900 K": 57}, "doping_at_that_power_factor_per_cm3": {"300 K": 6e+20, "600 K": 1e+21, "900 K": 1e+21}, "seebeck_coefficient_at_that_power_factor_microvolt_per_K": {"300 K": 170, "600 K": 191, "900 K": 226}, "gap_of_these_bands_eV": 4.9}, "ground_state": {"method": "r²SCAN", "program": "dft", "energy_above_hull_meV_per_atom": 0, "magnetic_order": "none"}, "notes_on_the_results": {"notes": ["The bands are r²SCAN's, corrected by a fit to HSE06's own levels at 36 k-points. Near the edges the fit misses a point that is left out of it by about 2 meV, on average.", "The bands have a gap of 4.90 eV, against a gap of 3.86 eV in r²SCAN with spin–orbit coupling.", "Within 0.3 eV of their top, the valence bands have maxima at the zone-boundary point k = (0.5, 0, 0.5) (one valley), at the zone-boundary point k = (0.5, 0, 0.5) (4 valleys, 0.08 eV lower) and at the zone-boundary point k = (0.5, 0.5, 0.5) (2 valleys, 0.28 eV lower). Here k is in the reciprocal axes of the conventional cell. Valleys with a barrier of under 15 meV between them count as one.", "The highest power factor is sought among the dopings of 10¹⁷ to 10²¹ per cm³ that give the coefficient the carriers' own sign, and leave the Fermi level within 0.5 eV of the gap. At 600 and 900 K it is still rising at one of those limits.", "The remaining notes are on the crystal's structure and ground state.", "Learned potentials relaxed some other structures of this formula and put them higher, and DFT didn't calculate them, so one may still be lower."]}, "run_times": {"this_property": ["r²SCAN+SOC single point with band energies, 5 runs (16 atoms, 45 k-points): from 13 s (bands at 10 k-points) to 2.2 min (bands at 109 k-points) on 16 vCPUs, summing to 3.7 min.", "Gaussian-process model of a hybrid's correction to the bands, 3 runs: 1 to 2 s each on 4 vCPUs (AMD EPYC), summing to 5 s.", "HSE06+SOC single point with band energies, 2 runs (16 atoms, 3×3×3 k-mesh, light settings): 4.6 min (bands at 12 k-points) and 7.3 min (bands at 18 k-points) on 16 vCPUs (AMD EPYC).", "BoltzTraP2, band interpolation and Boltzmann transport (16 atoms, 16 bands, 120 irreducible k-points): 5 s on 4 vCPUs (AMD EPYC).", "BoltzTraP2, band interpolation and search for valleys (16 atoms, 16 bands, 120 irreducible k-points): 3 s on 4 vCPUs (AMD EPYC).", "Together these used 4.2 vCPU-hours."]}}